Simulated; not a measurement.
{"formula": "ZnAu2F12", "space_group": "C2/c", "property": "orbital make-up of the electronic states", "method": {"name": "r²SCAN, with Löwdin's projections of the states", "program": "our DFT code", "known_error": "In our tests on 61 crystals, our DFT code and VASP agreed within 0.05 eV on a centre and 1 point on a share nine times in ten, but another choice of orbitals often changes a share by 10 to 60% of itself, and typically moves a centre by 0.1 eV, or by 0.3 for an early metal's d and 0.7 for a metal's p."}, "notes": ["Our DFT code projects the states on free atoms' orbitals, made orthogonal by Löwdin's method, and our own script averages over energy, so counts and shares are approximate.", "A shell's centre is the mean energy of the middle 80% of its filled states, over all its element's atoms, and its marks are the means around their 10% and 90% points. Its count includes its share of the bonds, so a formally empty shell has one too.", "What a shell has below the lowest energy that is counted, as in the 2s bands of N, O and F, is left out, so its count can be short.", "In our tests against measurement (in arXiv:1505.05245 and arXiv:2007.11150), r²SCAN put the d states of Zn and Cd 1.6 to 3.2 eV too high.", "Energies are from the valence-band top, and states are counted down to −12 eV, or −17 for Zn 3d. A shell may have gaps between its marks, so its centre is a mean and needn't be a level. Weight in a distant band can pull a mark far out, and the centre too.", "The shares of the highest filled and the lowest empty state are means over any states that are degenerate with them. Those within 0.3 eV can differ, since a flatter band nearby can outweigh that state.", "The rest of the states lies in shells that aren't named, such as most elements' outer s, or in no orbital, as between the atoms. Most metals' empty p shells aren't projected on, so their neighbours' counts and shares take in part of that weight.", "These states are calculated without spin–orbit coupling, which would split Au 5d.", "The remaining notes are on the crystal's structure and ground state.", "In our tests on compounds of Rh, Ir, Pd, Pt or Au with oxygen or a halogen, the gap in r²SCAN was typically 30 to 50% narrower than HSE06's, which may itself be too wide."], "values": {"filled_shells": {"Zn 3d": {"electrons_per_atom": 9.9, "centre_eV": -3.34, "lower_mark_eV": -4.6, "upper_mark_eV": -1.4}, "Au 5d": {"electrons_per_atom": 7.9, "centre_eV": -5.09, "lower_mark_eV": -6.9, "upper_mark_eV": -0.4}, "F 2p": {"electrons_per_atom": 5.5, "centre_eV": -2.32, "lower_mark_eV": -5.7, "upper_mark_eV": -0.5}}, "shares_within_0.3_eV_of_the_valence_band_top_percent": {"F 2p": 76, "Au 5d": 21, "Zn 3d": 1, "the rest": 1}, "shares_within_0.3_eV_of_the_conduction_band_bottom_percent": {"F 2p": 54, "Au 5d": 41, "the rest": 5}, "shares_of_the_highest_filled_state_percent": {"F 2p": 78, "Au 5d": 22, "the rest": 1}, "shares_of_the_lowest_empty_state_percent": {"F 2p": 52, "Au 5d": 41, "the rest": 6}}, "structure": {"cell": {"a": 10.565, "b": 8.489, "c": 9.834, "beta": 117.11}, "sites": [["Zn", "4e", 0, 0.1664, 0.25], ["Au", "8f", 0.2487, 0.0007, 0.6232], ["F", "8f", 0.1261, 0.1595, 0.4788], ["F", "8f", 0.1262, -0.0014, 0.7243], ["F", "8f", 0.1336, 0.3489, 0.7376], ["F", "8f", 0.131, 0.3345, 0.2396], ["F", "8f", 0.132, 0.157, 0.9914], ["F", "8f", 0.1341, 0.4955, 0.4742]], "relaxed_in": "r²SCAN", "starting_structure": "a guess, made by putting other elements into another crystal's structure, and relaxing or resizing it with learned potentials"}, "ground_state": {"method": "r²SCAN", "program": "our DFT code", "energy_above_hull_meV_per_atom": 0, "magnetic_order": "none"}, "run_times": {"this_property": ["Our DFT code, r²SCAN single point with density of states (30 atoms, 4×4×4 k-mesh, 9×9×9 k-mesh for the density of states): 77 s on 16 vCPUs (AMD EPYC)."]}}